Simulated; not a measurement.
{"formula": "Cu3AsS4", "space_group": "Pmn2_1", "property": "point defect", "of": {"defect": "Nd on Cu's site", "site": ["Cu", "2a", 0, 0.1595, 0]}, "method": {"name": "r²SCAN supercell at one k-point, searched from several starting structures in PBEsol, corrected for its size, and set against HSE06's band edges, with the 4f electrons of Nd held in the core, as many as Nd³⁺ has", "program": "VASP 6.6.1, with our DFT code for the band edges and the permittivity, and pydefect 0.10.1 for the correction", "known_error": "This sort of defect wasn't checked systematically, but donors' levels deeper than 0.1 eV were 0.4 eV from measured ones on average, and anion vacancies' 0.6 eV; any level at which the 4f shell of Nd gains or loses an electron is missing, and so is any charge that needs one; formation energies were 0.5 eV off for Schottky and Frenkel pairs, nearly all in halides, and a like calculation of neutral oxygen vacancies was 0.8 eV off."}, "notes": ["The remaining notes are on the crystal's structure and ground state.", "r²SCAN puts Cu's and Ag's filled d levels too high, so such a compound's gap is typically 0.6 to 1.1 eV too narrow, and can close."], "caution": "Some of these results are doubtful; see the notes after them.", "structure": {"cell": {"a": 7.373, "b": 6.407, "c": 6.127}, "sites": [["Cu", "2a", 0, 0.1595, 0], ["Cu", "4b", 0.2494, 0.3285, 0.5047], ["As", "2a", 0, 0.83, 0.498], ["S", "2a", 0, 0.1575, 0.3719], ["S", "2a", 0, 0.8268, 0.8646], ["S", "4b", 0.2489, 0.6626, 0.3747]], "relaxed_in": "r²SCAN", "starting_structure": "a measured one from the Crystallography Open Database"}, "values": {"host_band_gap_eV": 0.94, "stable_charges": [2, 0], "further_charges_may_be_stable": true, "transition_levels": [{"charges": "+2/0", "above_valence_band_eV": 0.43, "below_conduction_band_eV": 0.51}], "formation_energy_with_fermi_level_at_valence_band_top_eV": {"+2": 2.02, "0": 2.87}, "formation_energy_with_fermi_level_in_mid_gap_eV": 2.87, "growth_for_these_energies": {"favours_the_defect": "most", "chemical_potentials_from_elements_at_0_K_eV": {"Nd": -6.08, "Cu": -0.58}, "in_equilibrium_with": ["the phases into which the crystal would decompose, in its place", "solid Cu₉As₄S₁₂ (structure by analogy)", "solid CuS from our own calculations", "solid NdS₂ from the Materials Project"]}}, "ground_state": {"method": "r²SCAN", "program": "our DFT code", "energy_above_hull_meV_per_atom": 24, "magnetic_order": "none"}, "notes_on_the_results": {"notes": ["Charges from +2 to 0 were calculated, in a supercell of 64 atoms whose images lie 11.5 Å apart. There, at one mean-value k-point, away from Γ, VASP relaxed ten defect structures with PBEsol, and then, with r²SCAN, the best at each charge that the defect held. A relaxation stops, often at its first step in the second functional, once it is predicted to gain under 4 meV more in the first or 8 meV in the second, and that gain is counted. One that runs out of steps may have up to 50 meV left. The size correction (after Kumagai and Oba) uses a static permittivity of 13.2 to 14.4 by axis, from our DFT code's perturbation theory with r²SCAN. That functional gives this crystal a direct gap of only 0.16 eV, so the permittivity is a rough one, from a coarse k-mesh that avoids the points of high symmetry. Of two sites it is on the one that is lowest at a charge of +2, by 0.18 eV in PBEsol. Its other charges were started only there, and on another site its levels may differ.", "Aligned by the mean electrostatic potential, HSE06's valence-band top lies 0.61 eV below r²SCAN's, and its conduction-band bottom 0.15 eV above r²SCAN's, whose gap is 0.18 eV with the supercell's settings. Unless it is said below, a deep level stays put while those edges move, so its depth changes by that edge's shift.", "The level (+2/0) is where those two charges cross, but the charge +1 may be stable between them, since not every starting structure settled in the search for a distortion that traps its electron. The charge of 0 may not be stable at all, since the state at a charge of +1 may lie lower.", "At a charge of +2, it has 4 S at 2.69 to 2.76 Å, where Cu had 4 S at 2.28 to 2.31 Å, and lies 0.5 Å off the site. At a charge of 0, it has 5 S at 2.65 to 2.96 Å, where Cu had 4 S at 2.28 to 2.31 Å, and lies 0.7 Å off the site.", "These energies put the crystal 24 meV per atom above its competing phases of other formulas, which is within the functional's error, so it is taken as level with them, which narrows the chemical potentials' range or fixes them.", "The 4f electrons of Nd are held in the core, so any band edge, level or trapping that they would bring is left out. No run was made at a negative charge, since the search stops where PBEsol shows no level of the defect's own for more electrons, so such a state isn't ruled out. Not every starting structure settled in the search for a distortion that traps an electron at a charge of +2, so a lower state at a charge of +1 may have been missed.", "These further numbers aren't settled. With a calculated band mass of 0.14 free-electron masses, a hydrogen-like model would bind the electron at a charge of +1 by roughly 0.04 eV.", "The level (+2/0) lies inside r²SCAN's own valence band, and would leave the gap if it moved with that edge to HSE06's. With so narrow a gap in r²SCAN the bands are far from parabolic, so the band mass is rough, and so is a shallow level's depth. Only the nearest neighbours are listed, so longer bonds may be left out.", "Another form of this crystal is 2 meV per atom lower, so this one may be unstable to a distortion that this supercell can't hold."]}, "run_times": {"this_property": ["Our DFT code, r²SCAN single point (16 atoms, 36 k-points): 14 s on 4 vCPUs (AMD EPYC).", "Our DFT code, HSE06 single point with band energies, 2 runs (16 atoms, 54 k-points): 2.5 min (bands at 2 k-points) and 2.8 min (bands at 4 k-points) on 16 vCPUs (AMD EPYC).", "Our DFT code, HSE06 single point (16 atoms, 54 k-points): 87 s on 16 vCPUs (AMD EPYC).", "Our DFT code, r²SCAN single point with band energies (16 atoms, 64 k-points, bands at 4 k-points): 14 s on 4 vCPUs (AMD EPYC).", "Our DFT code, r²SCAN DFPT permittivity and Born charges with their ground state (16 atoms, 36 k-points): 4.2 min on 16 vCPUs (AMD EPYC).", "Our DFT code, r²SCAN DFPT Γ-point phonons with their ground state (16 atoms, 36 k-points): 45 min on 16 vCPUs (AMD EPYC).", "pydefect, finite-size charge corrections, 6 runs: 2 to 3 s each on 4 vCPUs (AMD EPYC), summing to 15 s.", "Its runs, timed or not, include those on the perfect crystal, and any on an element, but not those behind its hull of competing phases."]}}